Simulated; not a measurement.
{"formula": "UCrGa2", "space_group": "P2_1/m", "property": "Bader charges", "method": {"name": "r²SCAN, with Bader's analysis of the density", "program": "our DFT code", "known_error": "In our tests on over 100 crystals, our DFT code's and VASP's mean charges of an element differed by 0.01 e in the median, and by about 0.3 e at most, in perchlorates, where our DFT code's match a calculation with all the electrons."}, "notes": ["A Bader charge is not an oxidation state: in a salt it's usually smaller, and in an alloy it also counts how the atoms share the space.", "Our own script averages the atoms' charges, and gives any maximum of the density on a bond between two like atoms of a non-metal or metalloid to those atoms.", "Electrons between the atoms, as in an electride, count as an atom's unless the density has a maximum there.", "The values leave out spin–orbit coupling.", "The remaining notes are on the crystal's structure and ground state.", "r²SCAN puts the magnetic metals Cr, Fe and Co too low in energy beside many of their compounds, so one that has been made can seem unstable, most of all where that element is among its competing phases.", "A partly filled 5f shell has several states in r²SCAN, and a calculation can end in one that is up to 0.1 eV per atom above the lowest, with another gap and another ranking of the magnetic orders. In our tests, r²SCAN's volumes for metals with moments on uranium ran from 4% too small to 7% too large.", "DFT can miss strong correlation in the 5f bands of uranium, so the real states at the Fermi level may be quite different.", "r²SCAN can give a metal moments that are too large, or that the real one lacks, and can choose the wrong order."], "caution": "The crystal's structure or ground state is in some doubt; see the notes after the results.", "values": {"mean_charges_e": {"U": 0.88, "Cr": -0.01, "Ga": -0.43}, "mean_basin_volumes_Å3": {"U": 20.9, "Cr": 12.9, "Ga": 17.1}}, "structure": {"cell": {"a": 4.603, "b": 6.525, "c": 4.837, "beta": 110.56}, "sites": [["U", "2e", 0.0332, 0.25, 0.1164], ["Cr", "2e", 0.881, 0.25, 0.6617], ["Ga", "4f", 0.3929, 0.0492, 0.7172]], "relaxed_in": "r²SCAN", "starting_structure": "a calculated one from the Alexandria database"}, "ground_state": {"method": "r²SCAN", "program": "our DFT code", "energy_above_hull_meV_per_atom": 96, "magnetic_order": "antiferromagnetic"}, "notes_on_the_results": {"notes": ["The remaining notes are on the crystal's structure and ground state.", "The ground state's moments on uranium are the spins alone, without the orbital moments that spin–orbit coupling brings. The real moments on uranium, and their order, may be quite different, and in many such metals they vanish.", "Spin–orbit coupling takes the ground state's density of states at the Fermi level from 0.34 to 0.50 per eV per atom. So large a change may come from a sharp peak, and is then unreliable."]}, "run_times": {"this_property": ["Our DFT code, r²SCAN single point with Bader charges (16 atoms, 320 k-points, spin-polarised): 2.4 min on 16 vCPUs (Intel Xeon)."]}}